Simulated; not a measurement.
{"formula": "MnNiSb", "space_group": "F-43m", "property": "relaxed structure and ground state", "method": {"name": "r²SCAN0", "program": "dft", "in_general": "The crystal is relaxed with density functional theory in a plane-wave PAW code, using r²SCAN0, a hybrid of r²SCAN with a quarter of exact exchange, with spin. DFT starts from a learned potential's guess (PET-MAD or PET-OMat) where that lies near the starting structure, and from the starting structure too where the guess goes far. A few collinear magnetic orders are tried wherever a moment survives, and the relaxation keeps the starting symmetry unless such an order lowers it. All this is at 0 K, for perfectly ordered crystals, without zero-point energy, spin–orbit coupling, a Hubbard U or long-range dispersion forces. Here r²SCAN relaxes each crystal first and searches its magnetic orders. r²SCAN0 then relaxes it again on a coarser k-mesh, and its energy is corrected to the usual mesh by the change that r²SCAN shows between the two. In HSE06, where we tested it, that leaves an error of about 2 meV per atom in an insulator, and up to 20 in a metal. Where both functionals give a crystal no moments and a gap of over 0.15 eV, and r²SCAN shows that the coarser mesh displaces its structure, that is corrected in the same way.", "caveats": ["Elemental Ni's magnetic order and energy are in doubt, since its d orbitals have several states. In our tests in HSE06, a ferromagnet of lower symmetry lay 0.05 eV per atom below the cubic one that was compared.", "In a magnetic alloy or element, r²SCAN0 has several states of the d orbitals, and one of lower symmetry may lie below this one. In our tests in HSE06 one did in four of eight such metals, by 0.04 to 0.21 eV per atom. Opposed spins can themselves lower the symmetry and reach such a state, so the difference between the two orders may be off by as much."]}, "notes": ["In a magnetic alloy or element, r²SCAN0 has several states of the d orbitals, and one of lower symmetry may lie below this one. In our tests in HSE06 one did in four of eight such metals, by 0.04 to 0.21 eV per atom. Opposed spins can themselves lower the symmetry and reach such a state, so the difference between the two orders may be off by as much.", "r²SCAN0 began from r²SCAN's result, and ran on a coarser k-mesh. Its energy is corrected to the usual mesh by the change that r²SCAN shows between the two, which in a metal leaves it uncertain by 5 to 20 meV per atom.", "Elemental Ni's magnetic order and energy are in doubt, since its d orbitals have several states. In our tests in HSE06, a ferromagnet of lower symmetry lay 0.05 eV per atom below the cubic one that was compared."], "caution": "Some of these results are doubtful; see the notes after them.", "structure": {"cell": {"a": 5.918}, "sites": [["Mn", "4a", 0, 0, 0], ["Ni", "4c", 0.25, 0.25, 0.25], ["Sb", "4b", 0.5, 0.5, 0.5]], "relaxed_in": "r²SCAN0", "starting_structure": "a measured one from the Crystallography Open Database", "before_relaxation": {"space_group": "F-43m", "cell": {"a": 5.927}, "sites": [["Mn", "4a", 0, 0, 0], ["Ni", "4c", 0.25, 0.25, 0.25], ["Sb", "4b", 0.5, 0.5, 0.5]]}}, "values": {"volume_Å3_per_atom": 17.27, "density_g_per_cm3": 7.55, "formation_energy_eV_per_atom": -0.421, "band_gap_eV": 0.0, "magnetic_order": "ferromagnetic", "net_spin_moment_μB_per_formula_unit": 4.16, "largest_atomic_spin_moment_μB": 4.25}, "measured": ["Measured at an unlisted temperature: a = 5.927 Å (Otto et al., Journal of Physics: Condensed Matter 1, 2341, 1989; COD 1538915). The relaxed volume is 0.5% smaller."], "notes_on_the_results": {"notes": ["Relaxed MnNiSb: space group F-43m, 3 atoms in the primitive cell, 17.27 Å³ per atom, 7.55 g/cm³", "Neighbours: Mn has 4 Ni at 2.56 Å and 6 Sb at 2.96 Å. Ni has 4 Sb at 2.56 Å and 4 Mn at 2.56 Å. Sb has 4 Ni at 2.56 Å and 6 Mn at 2.96 Å.", "Formation energy: −0.421 eV per atom, from antiferromagnetic δ-Mn (space group Im-3m, not its usual form), fcc Ni (space group Fm-3m, antiferromagnetic in the lowest state that our search found in r²SCAN0, unlike the real metal) and rhombohedral Sb (space group R-3m).", "Magnetism: ferromagnetic, with a net moment of 4.16 μB per formula unit (μ₀M = 0.936 T). The moments within atomic spheres, whose radii are about 0.4 of each atom's shortest bond and so grow with it, are Mn 4.25, Ni 0.04, Sb −0.11 μB. r²SCAN searched the magnetic orders from five collinear starts, and its best with opposed spins was then relaxed in r²SCAN0 too. In r²SCAN0 that lies 88 meV per Mn above parallel spins, give or take 60 on these k-meshes. In r²SCAN itself, the best order with opposed spins lies 162 meV per Mn above parallel spins.", "r²SCAN had relaxed the crystal to 17.03 Å³ per atom.", "Band gap (r²SCAN0): none, so it is a metal. The run keeps the crystal's symmetry, so it would miss a gap that needs orbitals or charges to order."]}, "run_times": {"this_calculation": ["r²SCAN single point, 13 runs (spin-polarised): from 6 s (3 atoms, 6×6×6 k-mesh) to 58 s (6 atoms, 864 k-points) on 4 vCPUs, summing to 5.2 min.", "r²SCAN relaxation (3 atoms, 9×9×9 k-mesh, spin-polarised, 3 steps): 25 s on 4 vCPUs (Intel Xeon).", "r²SCAN relaxation, 2 runs (spin-polarised): 23 s (3 atoms, 16×16×16 k-mesh, 3 steps) and 87 s (6 atoms, 392 k-points, 4 steps) on 16 vCPUs.", "r²SCAN0 single point, 4 runs (spin-polarised): from 45 s (3 atoms, 432 k-points) to 3.2 min (6 atoms, 216 k-points) on 16 vCPUs, summing to 7.9 min.", "r²SCAN0 relaxation, 2 runs (spin-polarised): 92 s (3 atoms, 432 k-points, 3 steps) and 11 min (6 atoms, 216 k-points, 4 steps) on 16 vCPUs.", "Together these used 6.2 vCPU-hours."]}}